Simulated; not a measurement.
{"formula": "Ba3Sc4O9", "space_group": "R-3", "property": "large polarons", "method": {"name": "r²SCAN, by Fröhlich's model and Feynman's solution of it, from the band masses, the Born charges and the vibrations at Γ", "program": "dft", "known_error": "In our tests on six simple semiconductors and halides, the electrons' coupling lay within 20% of the value that follows from measurements in five (listed by Devreese, arXiv:cond-mat/0004497) and was half of it in CuCl (whose measured phonon we took from memory), and holes, edges of d or f bands and compounds of Pb, Bi or Po weren't tested."}, "notes": ["Masses are in electron masses, at the polar phonons' energy from each band edge, and α is the Fröhlich coupling. The model leaves out short-range forces, which can trap a carrier whatever its α.", "Here k is in the reciprocal vectors of the cell that is given.", "The remaining notes are on the crystal's structure and ground state.", "The gap in r²SCAN is typically 20 to 30% too narrow, by our tests."], "caution": "Some of these results are doubtful; see the notes after them.", "values": {"electron_frohlich_coupling": null, "electron_polaron_binding_meV": null, "electron_polaron_mass_m_e": null, "hole_frohlich_coupling": 3.79, "hole_polaron_binding_meV": 238, "hole_polaron_mass_m_e": 3.8, "mean_longitudinal_polar_phonon_meV": 60}, "structure": {"cell": {"a": 5.791, "c": 23.806}, "sites": [["Ba", "3a", 0, 0, 0], ["Ba", "6c", 0, 0, 0.4213], ["Sc", "6c", 0, 0, 0.1577], ["Sc", "6c", 0, 0, 0.2821], ["O", "9e", 0.5, 0, 0], ["O", "18f", 0.011, 0.4824, 0.4438]], "relaxed_in": "r²SCAN", "starting_structure": "a guess, made by putting other elements into another crystal's structure, and relaxing or resizing it with learned potentials"}, "ground_state": {"method": "r²SCAN", "program": "dft", "energy_above_hull_meV_per_atom": 0, "magnetic_order": "none"}, "notes_on_the_results": {"notes": ["ε∞ is 4.33 and ε₀ is 25.6, and 1/ε∞ − 1/ε₀, as a mean over directions, is 0.192. The longitudinal polar modes that screen most lie between 22 and 83 meV. One mean stands for them only roughly.", "Electrons, at the zone-boundary point k = (0.5, 0, 0.5): the conductivity mass is 2.1, and α uses ⟨√m⟩² = 2.3. Summed over the polar modes, α is 4.61, and with a mean phonon of 60 meV the length √(ħ/2mω) is 5.2 Å. The polaron is bound by 294 meV, and its mass is 8.6. With the band's anisotropy, the coupling is taken to add to the polaron's mass as α = 5.13 would in a round band. By direction and band, the masses run from about 1.2 to 4.8 or more, so one mass stands for them only roughly. So heavy a carrier, with so short a length, may really be a small polaron, which this model doesn't describe. None of these numbers for the electrons counts as a value, since in r²SCAN another valley at Γ, or a flat stretch of the band, lies within 0.05 eV of their edge, and the model leaves that out.", "Holes, at the zone-boundary point k = (0, 0, 1.5): the conductivity mass is 1.5, and α uses ⟨√m⟩² = 1.6. Summed over the polar modes, α is 3.79, and with a mean phonon of 59 meV the length √(ħ/2mω) is 6.4 Å. The polaron is bound by 238 meV, and its mass is 3.8. By direction and band, the masses run from about 1.1 to 3.6 or more, so one mass stands for them only roughly."]}, "run_times": {"this_property": ["r²SCAN DFPT Γ-point phonons, permittivity and Born charges with their ground state (16 atoms, 49 k-points, further k-points of its own for the field's response): 28 s on 16 vCPUs (AMD EPYC).", "r²SCAN single point with band energies, 2 runs (16 atoms, 49 k-points): 8 s (bands at 77 k-points) and 14 s (bands at 189 k-points) on 16 vCPUs (AMD EPYC).", "r²SCAN single point with band energies, 3 runs (16 atoms, 49 k-points): from 7 s (bands at 3 k-points) to 9 s (bands at 15 k-points) on 4 vCPUs (AMD EPYC), summing to 23 s.", "Together these used 15 vCPU-minutes."]}}